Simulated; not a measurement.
{"film": "Ir", "face": "Ir(100)", "precursor": "Ir(CH2CHCH2)(CO)3", "co_reactants": ["NH3"], "about": "A calculated cycle of thermal atomic layer deposition (ALD), in growth on one face of the film itself, so it says nothing of nucleation on another material. Its values are calculated, and use a measurement only where they say so. The precursor and the process may never have been tried, and volatility wasn't calculated. * marks an adsorbed species, (g) a gas and (s) a solid. Formulas show which atoms are joined, and no multiple bonds.", "caveat": "In rev-vdW-DF2's tests of this slab with Cl, CO and an adatom, a finer k-mesh than the energies' moved an energy of adsorption by up to 0.009 eV (0.5%), a wider cell (where the site was the same) by 0.02 eV (0.9%), and more held layers by 0.06 eV (3.3%), where the percentages are of those energies' mean size. This face is as it was cut. A real clean Ir(100) takes on a denser, nearly hexagonal top layer, which many adsorbates undo, and which wasn't calculated.", "series": ["Thermal ALD on Ir(100) with NH3, in which the metal's precursor changes", "Thermal ALD on Ir(100) from Ir(CH2CHCH2)(CO)3, in which the co-reactant changes", "Thermal ALD from Ir(CH2CHCH2)(CO)3 and NH3, in which the film or its face changes"], "conditions": "Ir(CH2CHCH2)(CO)3 at 10 Pa for 2 s, then NH3 at 100 Pa for 10 s, each followed by 5 s in vacuum.", "method": {"slab": "The slab was cut from the crystal at rev-vdW-DF2's lattice (a = 3.859 Å), and is 7.7 Å thick, with its lowest 60% of atoms held. In rev-vdW-DF2 its surface energy is 22% above that of the lowest face that was tried, (111).", "dft": "Plane-wave PAW DFT in our DFT code. Each adsorbed fragment and each step was calculated alone on a slab about 11 to 14 Å wide. Learned potentials proposed poses and paths, and rev-vdW-DF2 gave the structures and the adsorbates' harmonic vibrations. r²SCAN+rVV10, optB88-vdW and RPBE are single points on those. optB88-vdW is close kin to rev-vdW-DF2, so their agreement shows little. RPBE has no dispersion, and can leave a molecule unbound on those structures, which acts as a false barrier to its landing, so its kinetics means little for bulky precursors.", "network": "The steps were listed by rule: the loss of each ligand, the scissions of small fragments, chosen transfers of H and of ligands, and the ways to volatile products. A step outside that list may be faster. A metal complex or silane that any of our cycles doses is taken only in the pose in which it lands, even where a step makes it on the face. Some have a form that is lower by 0.2 to about 2 eV, so such a step can be far too slow. A larger ligand breaks down only by the one or two routes that a rough search with the learned potential PET-MAD found easiest, and takes H in one order. That choice matters: for one Ru precursor, adding other cycles' carbon fragments cut the growth 7 to 600 times, and the precursor's own deposition thousands of times.", "rates": "Harmonic transition-state theory, on the adsorbates' own modes less a saddle's lowest, with those under 50 cm⁻¹ raised to that, and ideal gases with their full entropy. There's no tunnelling, and equivalent paths count once. Diffusion and a molecule's landing in its adsorbed state are assumed to have no barrier. An atom joins or leaves a solid, with no barrier, as a bare adatom. On a flat face a lone one usually lies well above the solid, so the last ligand may leave more easily at a real step or island. A metal atom can also do so with one of the face's O, as at a kink, and in a further run with one halogen. Either can give etching, which may or may not be real. Where DFT's layers of a compound film's own elements, or of Al or Zn, gather into islands, atoms also pass straight between those and the solids, which can speed etching as well as growth, though a step's values are a lone adatom's. Other atoms first have to leave theirs.", "simulation": "Our own mean-field rate equations, with 15 sites a nm² and nothing fitted to measurements, ran from the clean face for up to 100 cycles. Residues can go on building up for thousands, so even a growth that isn't marked as still changing may later fall, or stop. By-products never return, one with a metal, Si or B but no C or H leaves no faster than its vapour pressure in that functional allows (where it isn't also a reactant, and the calculated solids and 100 Pa of O2 can make it up; RPBE's is often many powers of ten above the others', and can give false etching), and the face keeps its structure. In a cycle, residues stay on top and block the face, and a solid that their chemical potentials favour is only noted. The precursor was also run by itself, on the steps that all its cycles on this face share, and once more with its metal's carbides, nitrides, oxides and phosphides free to grow and one atomic layer of the film within reach. Any carbon of its own can also become graphite, with no barrier, in a third such run, and in no other. In those three its own O, and its N except on a nitride, are crowded as its other fragments are. No other solid has a surface of its own, so the model can miss the growth of an oxide that ends a real window. The cycles ended sooner only where they repeated exactly, or were very slow to integrate. Any others are marked as still changing if their deposit varied by over 5% plus 0.005 atoms a nm² in the last 30, unless they swing. A swing's mean can depend on the time steps. Bare foreign adatoms that are under 1e-20 a site name no solid, unless the face also holds islands of them, or bare carbon chains.", "crowding": "A fragment's binding weakens as in DFT's layers of it, or of one with the same two or more atoms other than H, and steeply beyond the densest, which a small cell can make too sharp for a large ligand. Any other, and NH3, is raised by the layer's spreading pressure times its van der Waals footprint, and if it's volatile by at most its binding. Any attraction in DFT's layers is left out, unless single atoms gather into islands. A gas with a calculated vapour pressure counts as volatile above 1e-4 Pa, a sharp switch that can itself start or stop the growth. Only this cycle's own layers lend their curves, so another cycle on this face may crowd the same fragment differently. A molecule that may lie on top of the layer takes almost no room, so one that evaporates slowly can pile up past a layer. A metal complex's saddle is raised as its reactants are, and any other by the mean of its two sides. There are no hydrogen bonds between unlike species, so NH3 and H2O are hindered too much. In 5678 of our rev-vdW-DF2 calculations of a fragment or a saddle in a layer of another, made after this rule was chosen, the mean rise was 0.52 eV, and 0.80 eV by this rule, whose mean error was 0.50 eV (77% of the rises' mean size). 40% of those layers were of O, CO, Cl or F, and 75% on pure metals. A full layer can jam, since a step's products need their whole size in it, which can give a false lack of growth. Growth can be very sensitive to those sizes: making one residue 7% smaller cut one cycle's a hundredfold, and giving fragments that differ only in H their own sizes, in place of one, moved some onsets by over 200 K, in several functionals alike. The model also assumes that H crowds only H, that bare metal atoms crowd only each other, that a co-reactant's own O, N, halogen, Si, B, Al or Zn species crowd only each other (but for O beside a halide or oxide precursor), and that all the rest crowd each other. In DFT's layers those groups do crowd each other. The assumption stands in for a real layer's defects and for reactions on top of it, so the groups' amounts can add up to more than a real face holds. One further run has a single group. Where a layer was calculated in two cells, and its lone fragment binds more strongly in the wider one than in the narrower, that gain is left out, as is any smaller repulsion."}, "checks_against_measurements": ["This model missed our pass mark against published processes (70% of each outcome right, and temperatures within 50 K, better than guessing their median and 75% in order). So did an earlier version, whose cases guided its changes. It ran at its own doses, on flat faces, and is fitted to no case, but wasn't built blind to any. Growth counted, self-limited or not, at any temperature that the paper tried, unless one foreign solid stayed favoured. The figures are rev-vdW-DF2's. Its new cases are too few for a pass. Of 6 processes that grew the metal, it grew it in 3, but all of those are just old cases with one more dose. In 6 that grew an oxide or a nitride, it grew no metal, but nothing else either. For 7 precursors, its temperatures of decomposition were a mean 219 K from the published ones (42% of the absolute temperature; +162 K with its sign), or 120 K (23%; +40 K) if their carbon can become graphite, against 85 K for guessing their median. Many of the published ones are only upper bounds, and one is disputed. On the old cases, which are no test of the changes, it grew the metal in 19 of the 24 that did (RPBE in 4, and rev-vdW-DF2 in 2 if every adsorbate crowds every other), and wrongly in 3 of the 11 that didn't. It was off by 78 K (16%; +58 K) in 18 lowest reported temperatures of growth, against 47 K for guessing, and by 267 K (50%; +255 K) in 8 of decomposition, or 126 K (24%; +37 K) with graphite, against 86 K. Temperatures outside 50 to 650 °C count as those ends, and without graphite 9 of the 15 precursors didn't decompose below 650 °C. Most of the processes that grew the metal burn the ligands of Ru, Rh or Ir, and none confirms the model's growth from a chloride, or of a silicide or an aluminide.", "The model also missed our pass mark on published processes for Co, Cu, Ni, Pt, W and four nitrides, with no silicide or aluminide among them. They were listed beforehand, but the model was then changed after runs on closely related cycles, and a few weren't calculated. In rev-vdW-DF2 it grew the metal in 13 of 15 that did (7 if every adsorbate crowds every other, and 4 in RPBE), though two of those were only a Cu precursor's own decomposition. The count stayed at 13 until more of nitrogen's steps were added, which made it 14, but that came after these results had been seen, so the gain is no test. It grew the metal in just 2 of 12 more that had been set aside as poorer tests. It grew a conducting nitride in 2 of 10 that did, and only from 450 °C. Of 28 that gave an oxide, another nitride or nothing, it wrongly grew the conductor in 11 (4 with that crowding), and nothing in 14. With O₂ or O₃ as the only co-reactant, all 12 processes of Co, Cu, Ni and W really gave oxides, but it gave the metal in 7. It was off by a mean 122 K (23% of the absolute temperature; +89 K with its sign) in 11 lowest reported temperatures of growth, most of all on the nitrides, against 79 K for guessing their median. In 11 temperatures of decomposition, many only bounds and none on Cu or Ni, it was off by 264 K (51%; +264 K), or 135 K (26%; +84 K) with graphite, against 66 K. Those figures count as 650 °C the 2 that didn't grow below that, and the 7 that didn't decompose (1 with graphite).", "Against the tabulated enthalpies of 26 whole reactions of 12 precursors (halides, carbonyls and RuO₄), for each molecule of precursor, the mean absolute error was 1.57 eV (47% of the mean size) in rev-vdW-DF2, 1.59 (47%) in r²SCAN+rVV10, 1.94 (57%) in optB88-vdW and 1.76 (52%) in RPBE. Every one was too far uphill in every method, so the methods' spread doesn't show this error. VASP repeated three of them in all but RPBE, and was a further 0.05 to 0.36 eV uphill (2% to 13% of the error). In rev-vdW-DF2, 93 differences between them of over 0.3 eV (5.1 on average) were 15% off, and 95% had the right sign. So rev-vdW-DF2 missed our pass mark (0.5 eV and 15%). For 3 that burn two precursors' ligands, the mean absolute error was 5.53 eV (8.9% of the mean size) in rev-vdW-DF2, 4.46 (7.1%) in r²SCAN+rVV10, 5.67 (9.1%) in optB88-vdW and 4.88 (7.8%) in RPBE. So rev-vdW-DF2 missed our pass mark (the same).", "Against 15 barriers of small molecules on Ru, Rh, Ir and NiAl, derived from measurements (three are those of functionals that match molecular beams, one of them RPBE), the mean absolute error was 0.41 eV (46% of the mean size) in rev-vdW-DF2, 0.50 (55%) in r²SCAN+rVV10, 0.35 (39%) in optB88-vdW and 0.16 (18%) in RPBE. On average rev-vdW-DF2 put the 7 from the gas 0.56 eV (77%) too low, the 5 splittings on the surface 0.29 eV (31%) too low and the 3 recombinations 0.28 eV (22%) too high. In rev-vdW-DF2, 29 differences between them of over 0.2 eV (0.87 on average) were 58% off, and 86% had the right sign. So rev-vdW-DF2 missed our pass mark (0.2 eV and 25%, with differences under 50% off and 85% right in sign). RPBE met it. Trends between faces are barely tested. No measured case had a halogen, a precursor or a large ligand, or was on Mo or a silicide.", "Against 9 binding energies of H, O and small molecules on Ru, Rh and Ir, derived from measurements, the mean absolute error was 0.33 eV (29% of the mean size) in rev-vdW-DF2, 0.49 (43%) in r²SCAN+rVV10, 0.33 (29%) in optB88-vdW and 0.29 (25%) in RPBE. In rev-vdW-DF2, all of them were too strong. RPBE's error is mostly that of NH₃ and two alkanes, which it binds too weakly or not at all. In rev-vdW-DF2, 7 differences between them of over 0.2 eV (0.61 on average) were 25% off, and 100% had the right sign. So rev-vdW-DF2 missed our pass mark (0.2 eV and 25%, with differences under 50% off and 85% right in sign). Trends between faces are barely tested. No measured case had a halogen, a precursor or a large ligand, or was on Mo or a compound."], "this_network": {"fragments": 60, "steps": {"with a saddle": 94, "with an estimated top": 2, "dropped, since a fragment of theirs falls apart by itself": 1, "left out for want of a value": 1}, "layers": 17, "left_out": ["C2H5* → CH3* + CH2*"]}, "how_steps_are_given": "Each functional's list is the reaction energy and the barrier (electronic, in eV), and log10 of the rate constant per second at 200, 300 and 400 °C. All are for the bare face, and count from reactants that lie apart, so crowding changes them. A rate is the constant times each reactant's coverage, and a landing's is for one site at its dose's pressure. The bonds and the prefactor are rev-vdW-DF2's, and the prefactor goes with the electronic barrier at 300 °C. The lists of fastest steps rank only scissions, chosen transfers and desorption, and not additions or most other reverse steps, which may be faster.", "cycle": {"simulation": "rev-vdW-DF2's at 225 °C", "outcome": "self-limited growth, with solid C favoured", "its last cycle's balance for each Ir atom, to two figures, without traces but with side reactions, which an endless supply of gas can make huge": "Ir(CH2CHCH2)(CO)3(g) + 19000 NH3(g) → Ir(s) + 0.61 C2H4(g) + 0.85 C2H2(g) + 3 CO(g) + 28000 H2(g) + 9400 N2(g) + 0.068 CH4(g)", "doubt": "For its gases to leave at 225 °C, the model's crowding has to weaken their binding: C2H2's by at least 1.9 eV. On a real face they may stay, or react in another way.", "route": "One closed route along that cycle's net flows, for one unit of Ir. Others run beside it, so its net reaction needn't be the balance.", "net": {"reaction": "Ir(CH2CHCH2)(CO)3(g) + 1/3 NH3(g) → Ir(s) + 3/2 C2H2(g) + 3 CO(g) + 3/2 H2(g) + 1/6 N2(g)", "electronic energy, and free energy at 200, 300 and 400 °C with each gas at 1 bar, in eV": {"rev-vdW-DF2": [5.59, 1.81, 1.15, 0.48], "r²SCAN+rVV10": [6.01, 2.24, 1.57, 0.9], "optB88-vdW": [5.41, 1.64, 0.97, 0.31], "RPBE": [5.3, 1.53, 0.86, 0.2]}, "agreement": "The functionals agree on the sign at 300 °C, where they differ by up to 0.71 eV, or 62% of its mean size.", "by_other_methods": {"about": "Enthalpy at 298 K, partly from measurement. The gases and the solid's free atoms are in each method, in Gaussians, with rev-vdW-DF2's vibrations. The atoms condense by their elements' measured enthalpies of sublimation (CRC Handbook, 2000), and a compound forms from its elements in rev-vdW-DF2. It has no spin–orbit coupling, whose lowering of a heavy atom would put deposition further downhill. No rate or simulation uses it. Against the tabulated enthalpies of 12 reductions of gaseous halides and oxides by H₂, the mean absolute error was 0.46 eV (20% of the mean size) in ωB97M-V, 0.55 (23%) in ωB97M(2) and 0.35 (15%) in CCSD(T). So ωB97M-V missed our pass mark (0.5 eV and 15%). On the 26 reactions by which the slabs' methods were checked, the mean absolute error was 0.72 eV (21% of the mean size) in ωB97M-V, 0.85 (25%) in ωB97M(2) and 0.32 (9.4%) in CCSD(T). On the 3 that burn ligands, the mean absolute error was 1.68 eV (2.7% of the mean size) in ωB97M-V, 1.68 (2.7%) in ωB97M(2) and 0.32 (2.1%) in CCSD(T) (on the 1 that gave a value). No scored case had Rh or Ir.", "enthalpy_at_25_°C_eV": {"CCSD(T)": 4.3, "ωB97M-V": 4.23, "ωB97M(2)": 5.04}}}, "doses": [{"dose": "Ir(CH2CHCH2)(CO)3", "sum": "Ir(CH2CHCH2)(CO)3(g) + 1/2 C2H2* → Ir(s) + 3/2 C2H2(g) + 3 CO(g) + 3/2 H2(g) + C*", "steps": [{"step": "Ir(CH2CHCH2)(CO)3(g) → Ir(CH2CHCH2)(CO)3*", "rev-vdW-DF2": [-5.11, 0.0, 3.7, 3.6, 3.6], "r²SCAN+rVV10": [-5.78, 0.0, 3.7, 3.6, 3.6], "optB88-vdW": [-5.0, 0.0, 3.7, 3.6, 3.6], "RPBE": [-2.99, 0.0, 3.7, 3.6, 3.6]}, {"step": "Ir(CH2CHCH2)(CO)3* → Ir(CH2CHCH)(CO)3* + H*", "rev-vdW-DF2": [-0.47, 0.5, 9.5, 10.1, 10.5], "r²SCAN+rVV10": [-0.56, 0.44, 10.2, 10.7, 11.0], "optB88-vdW": [-0.38, 0.66, 7.9, 8.8, 9.4], "RPBE": [-0.38, 0.63, 8.1, 9.0, 9.6], "bonds_at_the_saddle": "C–H 1.45 Å", "log10_prefactor": 14.5}, {"step": "Ir(CH2CHCH)(CO)3* → Ir(CO)3* + CH2CHCH*", "rev-vdW-DF2": [-0.39, 0.14, 11.3, 11.6, 11.7], "r²SCAN+rVV10": [-0.52, 0.13, 11.4, 11.6, 11.8], "optB88-vdW": [-0.35, 0.13, 11.3, 11.6, 11.8], "RPBE": [-0.43, 0.12, 11.5, 11.8, 11.9], "bonds_at_the_saddle": "Ir–C 2.59 Å", "log10_prefactor": 12.8}, {"step": "Ir(CO)3* → Ir(CO)2* + CO*", "rev-vdW-DF2": [-0.24, 0.15, 11.9, 12.1, 12.4], "r²SCAN+rVV10": [-0.27, 0.14, 11.9, 12.2, 12.4], "optB88-vdW": [-0.3, 0.1, 12.4, 12.6, 12.7], "RPBE": [-0.46, 0.02, 13.0, 13.1, 13.1], "bonds_at_the_saddle": "Ir–C 2.49 Å", "log10_prefactor": 13.5}, {"step": "Ir(CO)2* → Ir(CO)* + CO*", "note": "Its top is the highest of several saddles.", "rev-vdW-DF2": [-0.19, 0.08, 11.7, 11.9, 11.9], "r²SCAN+rVV10": [-0.24, 0.09, 11.7, 11.8, 11.9], "optB88-vdW": [-0.21, 0.1, 11.6, 11.7, 11.8], "RPBE": [-0.19, 0.19, 10.6, 11.0, 11.2], "bonds_at_the_saddle": "Ir–C 2.16 Å", "log10_prefactor": 12.6}, {"step": "CH2CHCH* → CHCHCH* + H*", "rev-vdW-DF2": [-0.57, 0.08, 12.8, 12.9, 12.9], "r²SCAN+rVV10": [-0.63, 0.07, 13.0, 13.0, 13.0], "optB88-vdW": [-0.56, 0.1, 12.6, 12.7, 12.7], "RPBE": [-0.53, 0.1, 12.6, 12.7, 12.8], "bonds_at_the_saddle": "C–H 1.47 Å", "log10_prefactor": 13.6}, {"step": "CHCHCH* → C2H2* + CH*", "rev-vdW-DF2": [-0.63, 0.96, 3.3, 5.0, 6.2], "r²SCAN+rVV10": [-0.71, 0.93, 3.6, 5.2, 6.4], "optB88-vdW": [-0.52, 1.0, 2.8, 4.6, 5.9], "RPBE": [-0.61, 0.99, 3.0, 4.8, 6.0], "bonds_at_the_saddle": "C–C 2.02 Å", "log10_prefactor": 13.4}, {"step": "Ir(CO)* → Ir* + CO*", "rev-vdW-DF2": [-0.05, 0.49, 7.5, 8.4, 9.0], "r²SCAN+rVV10": [-0.08, 0.48, 7.6, 8.4, 9.0], "optB88-vdW": [-0.08, 0.49, 7.5, 8.3, 9.0], "RPBE": [0.03, 0.63, 6.0, 7.1, 7.9], "bonds_at_the_saddle": "Ir–C 2.40 Å", "log10_prefactor": 12.6}, {"step": "C2H2* → C2H2(g)", "times": "3/2", "rev-vdW-DF2": [3.71, 3.71, -21.8, -15.0, -10.3], "r²SCAN+rVV10": [4.03, 4.03, -25.2, -17.8, -12.7], "optB88-vdW": [3.55, 3.55, -20.1, -13.6, -9.0], "RPBE": [2.96, 2.96, -13.8, -8.4, -4.6], "log10_prefactor": 17.6}, {"step": "CO* → CO(g)", "times": "3", "rev-vdW-DF2": [2.24, 2.24, -7.5, -3.5, -0.7], "r²SCAN+rVV10": [2.48, 2.48, -10.0, -5.6, -2.5], "optB88-vdW": [2.2, 2.2, -7.1, -3.2, -0.4], "RPBE": [1.87, 1.87, -3.6, -0.3, 2.0], "log10_prefactor": 16.2}, {"step": "CH* → C* + H*", "rev-vdW-DF2": [0.09, 1.03, 3.5, 5.2, 6.5], "r²SCAN+rVV10": [0.01, 1.06, 3.3, 5.0, 6.3], "optB88-vdW": [0.13, 1.09, 2.9, 4.8, 6.1], "RPBE": [0.14, 1.08, 3.0, 4.8, 6.1], "bonds_at_the_saddle": "C–H 1.46 Å", "log10_prefactor": 14.3}, {"step": "2 H* → H2*, with no saddle by assumption", "times": "3/2", "note": "Many starts of H2* fell apart as they relaxed on the learned potential PET-MAD, so the simulation lets it split and rejoin with no saddle, beside any path that has one. DFT didn't test that.", "reaction_energy_eV": {"rev-vdW-DF2": 1.24, "r²SCAN+rVV10": 1.51, "optB88-vdW": 1.13, "RPBE": 1.04}}, {"step": "H2* → H2(g)", "times": "3/2", "rev-vdW-DF2": [0.05, 0.05, 11.7, 11.6, 11.6], "r²SCAN+rVV10": [0.07, 0.07, 11.5, 11.5, 11.4], "optB88-vdW": [0.06, 0.06, 11.5, 11.5, 11.5], "RPBE": [-0.03, 0.0, 12.6, 12.3, 12.2], "log10_prefactor": 12.1}, {"step": "Ir* → Ir(s)", "reaction_energy_eV": {"rev-vdW-DF2": -0.85, "r²SCAN+rVV10": -0.91, "optB88-vdW": -0.74, "RPBE": -0.7}}]}, {"dose": "NH3", "sum": "1/3 NH3(g) + C* → 1/6 N2(g) + 1/2 C2H2*", "steps": [{"step": "NH3(g) → NH3*", "times": "1/3", "rev-vdW-DF2": [-1.39, 0.0, 5.3, 5.2, 5.2], "r²SCAN+rVV10": [-1.55, 0.0, 5.3, 5.2, 5.2], "optB88-vdW": [-1.37, 0.0, 5.3, 5.2, 5.2], "RPBE": [-0.86, 0.0, 5.3, 5.2, 5.2]}, {"step": "NH3* → NH2* + H*", "times": "1/3", "rev-vdW-DF2": [-0.35, 1.06, 2.3, 4.0, 5.2], "r²SCAN+rVV10": [-0.46, 1.04, 2.5, 4.2, 5.3], "optB88-vdW": [-0.31, 1.11, 1.7, 3.5, 4.8], "RPBE": [-0.19, 1.21, 0.7, 2.7, 4.1], "bonds_at_the_saddle": "N–H 1.37 Å", "log10_prefactor": 13.3}, {"step": "NH2* → NH* + H*", "times": "1/3", "rev-vdW-DF2": [0.17, 1.25, 2.4, 4.4, 5.7], "r²SCAN+rVV10": [0.1, 1.32, 1.7, 3.7, 5.2], "optB88-vdW": [0.24, 1.3, 1.8, 3.9, 5.3], "RPBE": [0.3, 1.34, 1.5, 3.6, 5.1], "bonds_at_the_saddle": "N–H 1.49 Å", "log10_prefactor": 15.3}, {"step": "NH* → H* + N*", "times": "1/6", "rev-vdW-DF2": [0.27, 1.15, 2.8, 4.6, 5.9], "r²SCAN+rVV10": [0.26, 1.22, 2.0, 4.0, 5.4], "optB88-vdW": [0.3, 1.16, 2.7, 4.5, 5.8], "RPBE": [0.26, 1.09, 3.4, 5.1, 6.3], "bonds_at_the_saddle": "N–H 1.43 Å", "log10_prefactor": 14.7}, {"step": "NH* + N* → NHN*", "times": "1/6", "rev-vdW-DF2": [0.38, 0.89, 2.7, 4.4, 5.5], "r²SCAN+rVV10": [0.46, 1.02, 1.3, 3.2, 4.6], "optB88-vdW": [0.34, 0.81, 3.6, 5.1, 6.2], "RPBE": [0.32, 0.82, 3.5, 5.0, 6.1], "bonds_at_the_saddle": "N–N 1.95 Å", "log10_prefactor": 12.2}, {"step": "NHN* → N2* + H*", "times": "1/6", "rev-vdW-DF2": [-0.4, 0.96, 4.7, 6.2, 7.3], "r²SCAN+rVV10": [-0.46, 0.98, 4.5, 6.0, 7.2], "optB88-vdW": [-0.48, 0.99, 4.4, 6.0, 7.1], "RPBE": [-0.79, 0.98, 4.4, 6.0, 7.1], "bonds_at_the_saddle": "N–H 1.41 Å", "log10_prefactor": 14.7}, {"step": "N2* → N2(g)", "times": "1/6", "rev-vdW-DF2": [0.7, 0.7, 8.5, 9.6, 10.4], "r²SCAN+rVV10": [0.82, 0.82, 7.2, 8.5, 9.5], "optB88-vdW": [0.68, 0.68, 8.6, 9.7, 10.5], "RPBE": [0.28, 0.28, 12.9, 13.1, 13.1], "log10_prefactor": 15.7}, {"step": "C* + H* → CH*", "rev-vdW-DF2": [-0.09, 0.95, 3.2, 4.9, 6.2], "r²SCAN+rVV10": [-0.01, 1.04, 2.1, 4.1, 5.5], "optB88-vdW": [-0.13, 0.96, 3.1, 4.9, 6.1], "RPBE": [-0.14, 0.94, 3.3, 5.0, 6.2], "bonds_at_the_saddle": "C–H 1.46 Å", "log10_prefactor": 13.3}, {"step": "2 CH* → C2H2*", "times": "1/2", "rev-vdW-DF2": [0.46, 1.75, -5.5, -2.3, 0.0], "r²SCAN+rVV10": [0.61, 1.89, -7.0, -3.5, -1.0], "optB88-vdW": [0.34, 1.61, -4.1, -1.1, 1.0], "RPBE": [0.44, 1.73, -5.3, -2.1, 0.2], "bonds_at_the_saddle": "C–C 2.02 Å", "log10_prefactor": 13.1}]}]}, "competing_reactions": {"fastest_steps_of_each_reactant_and_ligand": {"Ir(CH2CHCH2)(CO)3*": [{"step": "Ir(CH2CHCH2)(CO)3* → Ir(CH2CHCH2)(CO)* + 2 CO*, with no saddle by assumption", "note": "Many starts of Ir(CH2CHCH2)(CO)3* fell apart as they relaxed on the learned potential PET-MAD, so the simulation lets it split and rejoin with no saddle, beside any path that has one. DFT didn't test that.", "reaction_energy_eV": {"rev-vdW-DF2": -0.91, "r²SCAN+rVV10": -1.05, "optB88-vdW": -0.92, "RPBE": -1.1}}, {"step": "Ir(CH2CHCH2)(CO)3* → Ir(CH2CHCH2)(CO)2* + CO*", "rev-vdW-DF2": [-0.4, 0.08, 12.3, 12.4, 12.5], "r²SCAN+rVV10": [-0.45, 0.06, 12.5, 12.6, 12.7], "optB88-vdW": [-0.43, 0.07, 12.4, 12.5, 12.6], "RPBE": [-0.59, 0.04, 12.7, 12.7, 12.8], "bonds_at_the_saddle": "Ir–C 2.50 Å", "log10_prefactor": 13.1}, {"step": "Ir(CH2CHCH2)(CO)3* → Ir(CH2CHCH)(CO)3* + H*", "values": "as above"}, {"step": "Ir(CH2CHCH2)(CO)3* → Ir(CH2CHCH2)(CO)3(g)", "rev-vdW-DF2": [5.11, 5.11, -34.2, -24.8, -18.2], "r²SCAN+rVV10": [5.78, 5.78, -41.3, -30.7, -23.2], "optB88-vdW": [5.0, 5.0, -33.0, -23.8, -17.4], "RPBE": [2.99, 2.99, -11.7, -6.2, -2.4], "log10_prefactor": 20.1}], "NH3*": [{"step": "NH3* + O* → NH2* + OH*", "rev-vdW-DF2": [-0.37, 0.52, 7.0, 7.8, 8.4], "r²SCAN+rVV10": [-0.47, 0.5, 7.2, 8.0, 8.6], "optB88-vdW": [-0.34, 0.52, 6.9, 7.8, 8.4], "RPBE": [-0.26, 0.56, 6.5, 7.4, 8.1], "bonds_at_the_saddle": "N–H 2.44 Å, H–O 0.98 Å", "log10_prefactor": 12.4}, {"step": "NH3* + NH* → 2 NH2*", "rev-vdW-DF2": [-0.52, 0.59, 6.5, 7.3, 8.0], "r²SCAN+rVV10": [-0.56, 0.65, 5.8, 6.8, 7.5], "optB88-vdW": [-0.54, 0.57, 6.7, 7.5, 8.1], "RPBE": [-0.48, 0.56, 6.8, 7.6, 8.2], "bonds_at_the_saddle": "N–H 1.29 Å, N–H 1.31 Å", "log10_prefactor": 12.5}, {"step": "NH3* + N* → NH2* + NH*", "rev-vdW-DF2": [-0.62, 0.72, 5.0, 6.1, 6.8], "r²SCAN+rVV10": [-0.72, 0.77, 4.5, 5.6, 6.5], "optB88-vdW": [-0.61, 0.68, 5.4, 6.4, 7.1], "RPBE": [-0.44, 0.75, 4.7, 5.8, 6.6], "bonds_at_the_saddle": "N–H 1.16 Å, N–H 1.50 Å", "log10_prefactor": 12.4}, {"step": "NH3* → NH2* + H*", "values": "as above"}, {"step": "NH3* → NH3(g)", "rev-vdW-DF2": [1.39, 1.39, 1.6, 4.0, 5.6], "r²SCAN+rVV10": [1.55, 1.55, -0.1, 2.5, 4.3], "optB88-vdW": [1.37, 1.37, 1.8, 4.1, 5.7], "RPBE": [0.86, 0.86, 7.3, 8.6, 9.6], "log10_prefactor": 16.2}], "CH2CHCH2*": [{"step": "CH2CHCH2* → CH2CHCH* + H*", "rev-vdW-DF2": [-0.36, 0.31, 10.9, 11.3, 11.6], "r²SCAN+rVV10": [-0.56, 0.23, 11.8, 12.0, 12.2], "optB88-vdW": [-0.23, 0.39, 10.0, 10.6, 11.0], "RPBE": [-0.2, 0.38, 10.1, 10.7, 11.0], "bonds_at_the_saddle": "C–H 1.51 Å", "log10_prefactor": 14.0}], "CO*": [{"step": "CO* → CO(g)", "values": "as above"}, {"step": "CO* → C* + O*", "rev-vdW-DF2": [0.7, 2.12, -10.3, -6.5, -3.8], "r²SCAN+rVV10": [0.64, 2.19, -11.0, -7.1, -4.3], "optB88-vdW": [0.81, 2.15, -10.7, -6.8, -4.0], "RPBE": [1.04, 2.48, -14.2, -9.7, -6.5], "bonds_at_the_saddle": "C–O 2.00 Å", "log10_prefactor": 12.1}]}, "the_precursor_alone": {"about": "One dose and purge of the precursor on the clean face at 400 °C, in rev-vdW-DF2's simulation.", "gases_given_off_less_taken_up_per_nm2": {"CO(g)": 230, "C2H2(g)": 110, "H2(g)": 80, "Ir(CH2CHCH2)(CO)3(g)": -76}, "left_on_each_nm2": {"C*": 3.4, "CHC*": 1.9, "C2*": 1.5}, "doubt": "For its gases to leave at 400 °C, the model's crowding has to weaken their binding: C2H2's by at least 1.2 eV. On a real face they may stay, or react in another way.", "one_of_its_routes": "Ir(CH2CHCH2)(CO)3(g) → Ir(s) + 3/2 C2H2(g) + 3 CO(g) + H2(g)", "steps": [{"step": "Ir(CH2CHCH2)(CO)3(g) → Ir(CH2CHCH2)(CO)3*", "values": "as above"}, {"step": "Ir(CH2CHCH2)(CO)3* → Ir(CH2CHCH)(CO)3* + H*", "values": "as above"}, {"step": "Ir(CH2CHCH)(CO)3* → Ir(CO)3* + CH2CHCH*", "values": "as above"}, {"step": "Ir(CO)3* → Ir(CO)2* + CO*", "values": "as above"}, {"step": "Ir(CO)2* → Ir(CO)* + CO*", "values": "as above"}, {"step": "CH2CHCH* → CHCHCH* + H*", "values": "as above"}, {"step": "CHCHCH* → C2H2* + CH*", "values": "as above"}, {"step": "Ir(CO)* → Ir* + CO*", "values": "as above"}, {"step": "CO* → CO(g)", "times": "3", "values": "as above"}, {"step": "CH* → C* + H*", "times": "1/2", "values": "as above"}, {"step": "CH* + C* → CHC*", "times": "1/2", "rev-vdW-DF2": [0.58, 1.93, -7.6, -4.0, -1.4], "r²SCAN+rVV10": [0.71, 2.06, -8.9, -5.1, -2.4], "optB88-vdW": [0.47, 1.88, -7.0, -3.5, -1.0], "RPBE": [0.56, 1.91, -7.3, -3.8, -1.3], "bonds_at_the_saddle": "C–C 1.95 Å", "log10_prefactor": 13.0}, {"step": "CHC* + H* → C2H2*", "times": "1/2", "rev-vdW-DF2": [-0.21, 0.73, 5.1, 6.5, 7.4], "r²SCAN+rVV10": [-0.11, 0.81, 4.2, 5.8, 6.8], "optB88-vdW": [-0.27, 0.73, 5.1, 6.5, 7.4], "RPBE": [-0.26, 0.72, 5.2, 6.6, 7.5], "bonds_at_the_saddle": "C–H 1.47 Å", "log10_prefactor": 12.9}, {"step": "C2H2* → C2H2(g)", "times": "3/2", "values": "as above"}, {"step": "2 H* → H2*, with no saddle by assumption", "values": "as above"}, {"step": "H2* → H2(g)", "values": "as above"}, {"step": "Ir* → Ir(s)", "values": "as above"}]}, "by_thermodynamics": {"about": "Each reactant's most favourable overall reaction by itself or with the film, whatever its rate, among the calculated solids and this network's gases, by rev-vdW-DF2's free energy at 300 °C.", "Ir(CH2CHCH2)(CO)3": {"reaction": "Ir(CH2CHCH2)(CO)3(g) → Ir(s) + 13/4 C(s) + 3/2 CO2(g) + 5/4 CH4(g)", "electronic energy, and free energy at 200, 300 and 400 °C with each gas at 1 bar, in eV": {"rev-vdW-DF2": [-3.53, -4.22, -4.36, -4.49], "r²SCAN+rVV10": [-3.64, -4.33, -4.47, -4.6], "optB88-vdW": [-3.45, -4.14, -4.28, -4.41], "RPBE": [-2.73, -3.43, -3.56, -3.69]}, "agreement": "The functionals agree on the sign at 300 °C, where they differ by up to 0.91 eV, or 22% of its mean size."}, "NH3": {"reaction": "NH3(g) → 3/2 H2(g) + 1/2 N2(g)", "electronic energy, and free energy at 200, 300 and 400 °C with each gas at 1 bar, in eV": {"rev-vdW-DF2": [0.84, -0.01, -0.12, -0.24], "r²SCAN+rVV10": [0.99, 0.14, 0.03, -0.09], "optB88-vdW": [0.77, -0.08, -0.19, -0.31], "RPBE": [0.8, -0.05, -0.16, -0.28]}, "agreement": "The functionals disagree on the sign at 300 °C, where they differ by up to 0.22 eV, or 176% of its mean size."}}, "decomposition_in_the_gas": {"method": "Single points in Gaussian bases in our DFT code, on PBE0-D3(BJ) structures, for the single steps that a search with the learned potential OrbMol-v2 found likeliest. Saddles have transition-state theory's rates, and bonds that break without one a ceiling, from rejoining at every collision. The rates are for 10 Pa of the vapour in 100 Pa of N2, and are forward ones alone, so less is lost where the products rejoin. Surfaces, chains and routes of several steps aren't counted, and can be far faster. Against 5 measured rates of silanes' and aluminium alkyls' eliminations at high pressure, the rates were off by a mean factor of 18.1 in ωB97M-V, 19.8 in PBE0-D3(BJ) and 86.0 in r²SCAN-D4. As free-energy barriers, in ωB97M-V, 8 differences between them of over 0.2 eV (0.68 on average) were 29% off, and 100% had the right sign. So ωB97M-V missed our pass mark (tenfold, with differences under 50% off and 85% right in sign). No transition metal's rate was checked, nor the slowing at low pressure. These rates aren't in the simulation.", "Ir(CH2CHCH2)(CO)3": {"fastest_at_400_°C": "Ir(CH2CHCH2)(CO)3 → Ir(CH2CHCH2)(CO)2 + CO", "log10 of a ceiling on the calculated channels' forward rate per second at 200, 300 and 400 °C": {"ωB97M-V": [6.3, 6.6, 6.7], "PBE0-D3(BJ)": [5.6, 6.2, 6.6], "r²SCAN-D4": [5.3, 6.1, 6.5], "ωB97M(2)": [5.9, 6.4, 6.7], "CCSD(T)": [6.3, 6.7, 6.7]}}, "NH3": {"fastest_at_400_°C": "NH3 → NH2 + H", "log10 of a ceiling on the calculated channels' forward rate per second at 200, 300 and 400 °C": {"ωB97M-V": [-38.2, -29.6, -23.6], "PBE0-D3(BJ)": [-36.8, -28.6, -22.7], "r²SCAN-D4": [-36.3, -28.1, -22.3], "ωB97M(2)": [-38.4, -29.8, -23.8], "CCSD(T)": [-37.9, -29.4, -23.5]}}}}, "simulated_growth": {"about": "Simulated every 25 °C. Growth is the metal's atoms a nm² in the last cycle, and counts from 0.15. It's unlimited, as in chemical vapour deposition, if it's over 30 or if a dose of the precursor by itself still deposits over a quarter as much after 200 to 1,900 s of it, on the shared steps, which lack any traps or routes that this cycle's add. That deposit may then still be changing, by tenfold or more. What one reactant deposits otherwise is named at about that share, and etching is a net loss of the metal. Such rates assume an endless supply of gas. Self-limited growth needn't be saturated, since the cycle may clear the residues that stop a reactant by itself. A window is where growth is self-limited, the metal's share of the deposit is within 9 at.% of the film's, the precursor doesn't go on depositing with its residues, and no foreign solid is named. One is named only if it's favoured at the end of every dose (in unlimited growth, of the precursor's), among the elements and the incomplete set of compounds, nearly all binary, that were calculated. The face also has to hold over one atom a nm² of each of its foreign elements, even if only in whole ligands, so a solid may be favoured within a window too. Of several, the one that gains most for each of its atoms is named, though another may be more stable. All four functionals put every checked deposition from a halide, a carbonyl or RuO4 too far uphill, by about half of its enthalpy's mean size, so a lack of growth, or etching, may be false even where they agree.", "doubt": "As the precursor lands, a ligand already lets go of much of its hold on the metal, so its binding includes that, and its first barriers aren't those of the whole molecule. Whether a search finds such a form is partly chance, and can make similar precursors' binding differ by over 2 eV. The precursor's carbon has no sink in the model's main runs, so any that stays shuts the face, and limits the growth by assumption. A lack of deposition by the precursor alone, or a window's upper end, is therefore no sign that it's stable. In the other limit, if its carbon can also become graphite with no barrier, which may be too easy, the precursor alone first goes on depositing at 175 °C in rev-vdW-DF2. Only bare C atoms and chains become graphite, so any other fragments can jam the face, and delay that by over 100 K.", "rev-vdW-DF2": {"outcomes": {"50 to 200 °C": "no growth of Ir, with solid C favoured", "250 to 650 °C": "unlimited growth, with solid C favoured"}, "°C": [100, 150, 200, 250, 300, 350, 400], "Ir in a cycle": [0, 0.01, 0.07, 0.56, 3.2, 19, 74], "Ir from the precursor alone, with no sink for its carbon": [0, 0, 0.014, 0.17, 2.3, 17, 73], "Ir from the precursor alone, if its residues can form solids, and its carbon graphite, with no barrier": [0, 0.14, 5.9, 38, 440, 3800, 25000], "C left in broken ligands by its first dose": [15, 15, 13, 12, 12, 12, 10], "at_200_°C_where_the_cycles_give_no_growth": {"left_on_each_nm2": {"CHC*": 5.9, "C2H2*": 0.5, "C*": 0.45, "H*": 0.21}, "most_limiting_step": "CH2CH* + H* → C2H4*, in the dose and purge of NH3. Its barrier on the bare face is 0.69 eV. Made ten times faster both ways, it raises the growth a few cycles later from 0.07 to 0.23, the most of 23 tried that pile up no residue. Over the last 20 of 200 more cycles the mean growth is 0.24 with that haste, and 0.07 without."}}, "r²SCAN+rVV10": {"°C": [100, 150, 200, 250, 300, 350, 400], "Ir in a cycle": [0, 0.057, 0.2, 0.3, 1.6, 8.4, 46], "Ir from the precursor alone, with no sink for its carbon": [0, 0, 0.008, 0.048, 0.66, 6.9, 44], "Ir from the precursor alone, if its residues can form solids, and its carbon graphite, with no barrier": [0, 0.038, 4.1, 18, 200, 1800, 11000], "earlier_cycles_that_did_grow_where_the_last_doesn't,_if_ten_or_more": {"100 °C": 13}, "C left in broken ligands by its first dose": [9.3, 15, 14, 13, 13, 12, 12], "at_175_°C_where_the_cycles_give_no_growth": {"left_on_each_nm2": {"H*": 13, "C2H2*": 3.6, "CHC*": 2.8, "NH*": 2.5}, "most_limiting_step": "CH2CH* + H* → C2H4*, in the dose and purge of NH3. Its barrier on the bare face is 0.75 eV. Made ten times faster both ways, it raises the growth a few cycles later from 0.097 to 0.34, the most of 20 tried that pile up no residue. Over the last 20 of 200 more cycles the mean growth is 0.35 with that haste, and 0.097 without."}}, "optB88-vdW": {"outcomes": {"50 to 175 °C": "no growth of Ir, with solid C favoured", "200 to 650 °C": "unlimited growth, with solid C favoured"}, "°C": [100, 150, 200, 250, 300, 350, 400], "Ir in a cycle": [0, 0.05, 0.32, 4.0, 21, 65, 180], "Ir from the precursor alone, with no sink for its carbon": [0, 0, 0.23, 3.1, 20, 63, 180], "Ir from the precursor alone, if its residues can form solids, and its carbon graphite, with no barrier": [0, 0.051, 5.2, 20, 230, 2200, 14000], "earlier_cycles_that_did_grow_where_the_last_doesn't,_if_ten_or_more": {"50 °C": 11}, "C left in broken ligands by its first dose": [15, 15, 14, 12, 12, 11, 9.3], "at_175_°C_where_the_cycles_give_no_growth": {"left_on_each_nm2": {"CHC*": 4.5, "C2H2*": 1.7, "CHCHCH*": 0.3, "C*": 0.28}, "most_limiting_step": "C2H2* → C2H2(g), in the dose and purge of Ir(CH2CHCH2)(CO)3. Its barrier on the bare face is 3.55 eV. Made ten times faster both ways, it raises the growth a few cycles later from 0.12 to 0.52, the most of 17 tried that pile up no residue. Over the last 20 of 200 more cycles the mean growth is 0.51 with that haste, and 0.12 without."}}, "RPBE": {"outcomes": {"50 to 400 °C": "no growth of Ir, with solid C favoured", "425 to 450 °C": "self-limited growth, with solid C favoured", "475 to 650 °C": "self-limited growth"}, "°C": [100, 150, 200, 250, 300, 350, 400], "Ir in a cycle": [0, 0, 0.017, 0.014, 0.01, 0.013, 0.076], "Ir from the precursor alone, with no sink for its carbon": [0, 0, 0.0063, 0.0071, 0, 0, 0], "Ir from the precursor alone, if its residues can form solids, and its carbon graphite, with no barrier": [0.029, 0.2, 6.5, 57, 630, 5000, 28000], "C left in broken ligands by its first dose": [11, 11, 9.8, 9.8, 8.2, 6.9, 7.0], "at_400_°C_where_the_cycles_give_no_growth": {"left_on_each_nm2": {"C*": 6.6}, "most_limiting_step": "C* + N* → CN*, in the dose and purge of NH3. Its barrier on the bare face is 1.53 eV. Made ten times faster both ways, it raises the growth a few cycles later from 0.076 to 0.8, the most of 25 tried that pile up no residue. Over the last 20 of 200 more cycles the mean growth is 0.8 with that haste, and 0.076 without."}}, "rev-vdW-DF2, if every adsorbate crowds every other": {"50 to 225 °C": "no growth of Ir, with solid C favoured", "250 to 650 °C": "unlimited growth, with solid C favoured"}}, "one_simulated_cycle": {"about": "Cycle 20 of rev-vdW-DF2's simulation at 225 °C, on each nm². Only the largest amounts are given.", "doses": [{"dose": "Ir(CH2CHCH2)(CO)3", "gases_given_off_less_taken_up": {"CO(g)": 0.58, "H2(g)": 0.3, "Ir(CH2CHCH2)(CO)3(g)": -0.19, "C2H2(g)": 0.16}, "left_after_its_purge": {"CHC*": 6.1, "C*": 0.77, "C2H2*": 0.098}}, {"dose": "NH3", "gases_given_off_less_taken_up": {"H2(g)": 5400, "NH3(g)": -3600, "N2(g)": 1800, "C2H4(g)": 0.12, "CH4(g)": 0.013}, "left_after_its_purge": {"CHC*": 6.1, "C*": 0.59, "C2H2*": 0.098}}]}, "simulated_window_up_to_400_°C": {"rev-vdW-DF2": "none", "r²SCAN+rVV10": "none", "optB88-vdW": "none", "RPBE": "none", "agreement": "No functional has one.", "rev-vdW-DF2, if every adsorbate crowds every other": "none", "rev-vdW-DF2, if the steps whose tops weren't found have no barrier": "none", "self-limited growth, without the window's other conditions": {"rev-vdW-DF2": "225 °C", "r²SCAN+rVV10": "200 to 250 °C", "optB88-vdW": "none", "RPBE": "none"}}}